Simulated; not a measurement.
{"material": "amorphous Zr₅₀Ti₃₆Bi₁₄ oxide", "nominal_atomic_percent": {"Bi": 4.78, "O": 65.87, "Ti": 12.29, "Zr": 17.06}, "how_its_cells_were_made": "The learned potential PET-MAD-S 1.6 cooled 6 melts of about 99 atoms (starting temperature 3800 to 4300 K) at 84 to 94 K/ps, with its pressure corrected to DFT's, to 45% of their starting temperature, and then to 300 K in a few ps. VASP, in r²SCAN+rVV10 without spin, then relaxed each glass's atoms and volume at 0 K. Springs kept the hot anions from pairing. So fast a quench leaves more disorder than a real glass has, and the composition may really crystallise or unmix.", "cell": "Number 5 of 6. One cell's values scatter about the glass's.", "atoms_in_the_cell": {"Bi": 6, "O": 67, "Ti": 12, "Zr": 17}, "structure": {"method": "A learned potential's quench, last relaxed in r²SCAN+rVV10 by our DFT code.", "cubic_cell_side_angstrom": 10.775, "positions_angstrom": {"Bi": [[10.62, 9.35, 4.16], [0.45, 5.84, 4.41], [2.63, 3.79, 2.34], [5.93, 9.8, 3.41], [0.33, 3.1, 10.41], [6.16, 6.66, 7.54]], "O": [[6.34, 8.46, 10.62], [2.47, 3.52, 6.68], [10.0, 7.9, 5.83], [8.68, 7.58, 0.13], [8.87, 2.15, 0.83], [2.96, 1.99, 4.18], [1.26, 0.27, 4.54], [1.35, 9.73, 2.19], [10.22, 4.31, 2.24], [6.61, 7.62, 2.46], [8.09, 2.25, 6.41], [10.0, 2.06, 5.05], [1.87, 8.16, 4.25], [3.05, 8.51, 0.56], [4.3, 6.84, 9.78], [3.0, 6.46, 2.23], [4.88, 9.81, 5.41], [10.04, 3.53, 8.49], [0.8, 7.49, 0.72], [1.74, 9.08, 6.88], [7.97, 9.13, 4.22], [1.02, 6.05, 6.46], [8.07, 5.71, 1.89], [7.35, 7.44, 5.89], [6.65, 5.6, 4.2], [0.52, 1.67, 2.27], [10.0, 9.94, 0.38], [8.72, 0.65, 9.24], [7.16, 8.51, 8.09], [9.12, 4.54, 10.75], [9.75, 6.28, 8.7], [6.33, 10.64, 9.22], [1.79, 0.17, 10.52], [3.84, 6.58, 6.11], [2.24, 2.32, 9.35], [5.54, 5.77, 1.15], [2.56, 0.96, 6.83], [4.63, 10.62, 0.49], [9.2, 5.42, 4.83], [7.35, 10.52, 6.43], [6.93, 5.72, 9.72], [0.87, 3.61, 4.33], [7.57, 10.69, 0.81], [4.92, 2.3, 9.87], [7.64, 2.92, 8.98], [4.37, 7.94, 3.75], [6.46, 1.15, 4.23], [3.71, 0.1, 8.85], [4.47, 8.72, 7.75], [3.12, 1.81, 1.59], [8.22, 3.21, 3.39], [4.33, 4.41, 8.36], [7.76, 5.02, 7.23], [5.75, 3.79, 5.67], [4.47, 4.08, 3.33], [9.58, 10.44, 5.8], [1.84, 6.43, 8.8], [1.05, 8.92, 9.26], [9.93, 7.2, 2.91], [5.06, 1.54, 6.72], [0.12, 1.26, 7.58], [0.92, 5.06, 0.2], [3.44, 4.51, 0.34], [6.57, 3.32, 0.78], [9.51, 9.0, 8.14], [3.57, 10.17, 3.02], [9.06, 0.58, 3.24]], "Ti": [[8.42, 8.9, 6.52], [8.14, 3.87, 1.64], [3.52, 1.08, 10.68], [8.39, 0.82, 5.08], [10.23, 2.77, 3.31], [9.16, 0.46, 1.45], [0.99, 9.33, 0.3], [8.64, 4.9, 8.91], [2.81, 8.4, 2.63], [2.2, 0.62, 2.96], [9.08, 1.96, 7.99], [6.97, 6.95, 0.69]], "Zr": [[8.15, 9.37, 9.75], [3.36, 8.5, 5.77], [2.57, 6.43, 0.02], [0.28, 7.59, 7.76], [8.1, 7.06, 3.92], [10.05, 6.18, 1.03], [5.55, 10.44, 7.31], [4.94, 2.33, 4.74], [5.25, 4.48, 10.28], [1.59, 10.74, 8.31], [6.97, 1.58, 10.3], [4.52, 8.97, 9.91], [3.71, 2.42, 7.99], [2.78, 5.43, 7.35], [1.22, 2.0, 5.74], [5.05, 6.09, 3.06], [7.69, 4.14, 5.4]]}}, "density": {"method": "The volume that VASP's r²SCAN+rVV10 gave after the learned potential's quench.", "known_error": "It was 4% from the measured density (root mean square) in 45 oxide glasses and dense films.", "g_per_cm3": 5.91}, "thermal_conductivity": {"method": "Calculated by the harmonic theory of Allen and Feldman, in r²SCAN+rVV10 without spin, by our plane-wave PAW DFT code. That relaxed the cell's atoms again at its volume, to 0.003 eV/Å, and found its force constants by perturbation theory, at 500 eV and Γ. They were interpolated to 4×4×4 wavevectors, with the long-ranged forces of the Born charges. A mode's diffusivity sums its couplings to the others by the heat flux, and we gave that sum's delta function a Gaussian's standard deviation of 1.1 meV, which is four spacings of the lower half of the modes. The modes have Bose–Einstein statistics, and the structure is frozen at every temperature. Anharmonicity, the long free paths of sound waves, any electrons' heat and a film's interfaces are left out.", "known_error": "It usually reads low, and it failed its check on films. For about 55 bulk oxide glasses at room temperature, it gave a median 0.8 of the measured value, and 0.65 to 1.1 for eight in ten. About a quarter of those were measured as diffusivities, which we multiplied by our own heat capacities. For 19 oxide and nitride films the median was 0.8 too, but that range was 0.5 to 1.6, and it predicted the changes between one laboratory's films no better than assuming none. In–Zn and In–Ga–Zn oxides read 0.45 to 0.75, and no oxide of Hf or Zr could be checked. Other temperatures are nearly unchecked, and the cold values can be much lower still, as Si₃N₄'s was at 100 K.", "at_300_k_w_per_m_k": 0.992, "along_x_y_and_z_at_300_k_w_per_m_k": [0.961, 1.01, 1.0], "by_temperature_w_per_m_k": {"100 K": 0.444, "150 K": 0.656, "200 K": 0.81, "250 K": 0.917, "300 K": 0.992, "400 K": 1.08, "500 K": 1.13, "600 K": 1.16}}, "dielectric_response": {"method": "Perturbation theory in r²SCAN+rVV10 by our DFT code, on a shifted 2×2×2 mesh, with the ions' part from the harmonic modes at Γ. One soft mode can dominate that part in a cell.", "known_error": "These weren't themselves checked against measurements. In 356 oxide cells both constants were a median 2% above those of a method in VASP, whose static constant erred by about 25% against measured oxides. That one was 1.6 to 1.8 times too high for five of nine films with much La or Zr, and only 0.4 to 0.6 of the four highest measured constants, those of Nb₂O₅, SrTa₂O₆, LaLuO₃ and a bismuth borate.", "electronic_dielectric_constant": 5.4, "static_dielectric_constant": 34.2, "mean_born_charges_e": {"Bi": 4.63, "O": -2.67, "Ti": 5.03, "Zr": 5.36}}, "run_times": ["r²SCAN+rVV10 relaxation, perturbation theory with a field and Allen–Feldman sums in our DFT code (102 atoms): 612 s on 16 vCPUs (AMD EPYC)."]}